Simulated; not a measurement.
{"formula": "HfTiFe4", "space_group": "F-43m", "property": "plasma frequency and Fermi velocity", "method": {"name": "r²SCAN", "program": "The DFT code and BoltzTraP2 26.3.1", "known_error": "In our tests on 28 metals, its plasma frequencies missed the measured ones by 13% in the median and were mostly too high, most of all in the magnets Fe and FeSn, at 1.7 and 2.6 times the measured."}, "notes": ["BoltzTraP2 interpolated the bands from 104 irreducible k-points. The sums over the Fermi surface are at 300 K, without spin–orbit coupling. The plasma frequency is Drude's, unscreened. All electrons are taken to have one mean free path λ, which isn't calculated. Correlations that make electrons heavier are left out.", "These are the figures of the magnetic order that is given, and can change much with that order.", "The remaining notes are on the crystal's structure and ground state.", "r²SCAN can give a metal moments that are too large, or that the real one lacks, and can choose the wrong order."], "caution": "The crystal's structure or ground state is in some doubt; see the notes after the results.", "structure": {"cell": {"a": 6.934}, "sites": [["Hf", "4a", 0, 0, 0], ["Ti", "4c", 0.25, 0.25, 0.25], ["Fe", "16e", 0.6248, 0.6248, 0.6248]], "relaxed_in": "r²SCAN", "starting_structure": "a calculated one from the Alexandria database"}, "values": {"plasma_frequency_eV": 3.99, "rms_fermi_velocity_1e5_m_per_s": 3.77, "resistivity_times_mean_free_path_1e-16_ohm_m2": 12.4, "spin_polarisation_of_current_percent": 20}, "ground_state": {"method": "r²SCAN", "program": "dft", "energy_above_hull_meV_per_atom": 0, "magnetic_order": "ferrimagnetic"}, "notes_on_the_results": {"notes": ["The mean plasma frequency is 3.09 eV for the majority spin and 2.53 eV for the minority spin, which add in squares. In these sums the two spins have 0.31 and 0.28 states per eV and atom, with root-mean-square velocities of 4.03 and 3.46 × 10⁵ m/s. With one relaxation time, the current's spin polarisation is 20%, in favour of the majority spin.", "The remaining notes are on the crystal's structure and ground state.", "Learned potentials relaxed some other structures of this formula and put them higher, and DFT didn't calculate them, so one may still be lower."]}, "run_times": {"this_property": ["r²SCAN single point with band energies, 2 runs (6 atoms, 1,024 k-points, spin-polarised): 30 s (bands at 45 k-points) and 39 s (bands at 104 k-points) on 4 vCPUs (AMD EPYC).", "r²SCAN single point with band energies (6 atoms, 1,024 k-points, bands at 320 k-points, spin-polarised): 21 s on 16 vCPUs (AMD EPYC).", "BoltzTraP2, band interpolation and Boltzmann transport, 2 runs (6 atoms): 9 s (8 bands, 45 irreducible k-points) and 9 s (9 bands, 104 irreducible k-points) on 4 vCPUs (AMD EPYC).", "Together these used 11 vCPU-minutes."]}}